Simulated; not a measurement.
{"formula": "C22H4F10N4O2", "space_group": "P-1", "property": "refractive index and optical absorption", "method": {"name": "r²SCAN+rVV10 by independent particles, moved to HSE06's gap, without excitons, local fields, phonons or spin–orbit coupling", "program": "dft", "known_error": "In our tests on three crystals of molecules or rare-gas atoms the refractive index was 6 to 9% too high, partly because their relaxed cells are denser than the measured ones."}, "notes": ["Local fields, which are strong in a molecule or a molecular ion, would lower the index most along its bonds, and can halve the birefringence, though they hardly changed a carbonate's.", "The onsets rest on HSE06's gap, which is too narrow in such crystals, and leave out excitons, which lower a real edge and so take back much of that error, or reverse it. In our two tests, that gap lay 0.3 and 0.4 eV above the measured edge of absorption.", "Coordinates of k are in the reciprocal axes of the conventional cell.", "The remaining notes are on the crystal's structure and ground state.", "In a crystal of molecules, the gap in r²SCAN+rVV10 was typically 35 to 45% narrower than by G₀W₀ in our tests."], "structure": {"cell": {"a": 7.069, "b": 7.516, "c": 8.588, "alpha": 82.39, "beta": 76.43, "gamma": 88.42}, "sites": [["C", "2i", 0.0404, 0.3168, 0.0238], ["C", "2i", 0.0456, 0.6119, 0.1023], ["C", "2i", 0.0853, 0.428, 0.1259], ["C", "2i", 0.0977, 0.7336, 0.2021], ["C", "2i", 0.1951, 0.8223, 0.3949], ["C", "2i", 0.2676, 0.8112, 0.5396], ["C", "2i", 0.2905, 0.9667, 0.6074], ["C", "2i", 0.3263, 0.6496, 0.6157], ["C", "2i", 0.3664, 0.9621, 0.7422], ["C", "2i", 0.4085, 0.644, 0.7474], ["C", "2i", 0.428, 0.8004, 0.8119], ["H", "2i", 0.0704, 0.1744, 0.0412], ["H", "2i", 0.1519, 0.3721, 0.2231], ["O", "2i", 0.1531, 0.6699, 0.3402], ["N", "2i", 0.1053, 0.908, 0.1751], ["N", "2i", 0.1681, 0.9661, 0.2997], ["F", "2i", 0.2424, 0.1269, 0.542], ["F", "2i", 0.3041, 0.4942, 0.5633], ["F", "2i", 0.3841, 0.1134, 0.8017], ["F", "2i", 0.4653, 0.4883, 0.8145], ["F", "2i", 0.5025, 0.7947, 0.9398]], "relaxed_in": "r²SCAN+rVV10", "starting_structure": "a measured one from the Crystallography Open Database"}, "values": {"refractive_index_at_long_wavelengths": 1.88, "electronic_permittivity": 3.62, "refractive_index_at_589_nm": 1.99, "refractive_index_at_589_nm_by_polarisation": {"at 35° from a": 1.47, "at 28° from b": 2.02, "at 29° from c": 2.47}, "birefringence_at_long_wavelengths": 0.768, "birefringence_at_589_nm": 1.001, "abbe_number": 8.5, "onset_of_direct_absorption_at_1_per_μm_eV": 3.35, "onset_above_band_gap_eV": 0.27, "onset_of_direct_absorption_at_10_per_μm_eV": 3.35, "direct_absorption_at_589_nm_per_μm": 0, "efficiency_of_an_ideal_solar_cell_0.5_μm_thick_by_direct_absorption_percent": 1.8}, "ground_state": {"method": "r²SCAN+rVV10", "program": "dft", "energy_above_hull_meV_per_atom": 350, "magnetic_order": "none"}, "notes_on_the_results": {"notes": ["Every transition is moved up by 0.68 eV, which makes the least direct gap 3.35 eV, as in HSE06. The band gap in HSE06 is 3.08 eV, and without phonons nothing is absorbed between the two.", "The transition across r²SCAN+rVV10's least direct gap, at the zone-boundary point k = (0, 0, 0.5), is allowed: its Kane energy 2|p|²/m is 2.84 eV, as a mean over polarisations.", "Some polarisation reaches 1 per μm at 3.35 eV, and at 3.88 eV all of them do, a spread of 0.53 eV. The first polarisation lies at 35° from c and the last at 36° from a, 88° apart.", "Up to 10 eV, the mean ε₂, smoothed by 0.1 eV, has 5 peaks, of which the lowest in energy and the most prominent are 8.7 at 3.5 eV, 4.2 at 4.7 eV, 3.3 at 5.8 eV and 1.5 at 7.3 eV.", "The mean indices, the absorption, its onsets and the efficiency are from n and k averaged over the three principal polarisations, whose permittivities are the eigenvalues of the complex tensor. The electronic permittivity is the mean of those eigenvalues in the static limit, and so needn't be the mean index squared.", "Sunlight (AM1.5G) offers 1.5 mA/cm² above the band gap of 3.08 eV, of which a film 500 nm thick on a mirror, with no reflection at its front, absorbs 0.7 by direct transitions. With only the radiative loss of a perfect absorber with that gap, a film's efficiency would be 1.8%.", "The remaining notes are on the crystal's structure and ground state.", "Its volume ends 6% smaller than in the measured structure from which it began. The calculation leaves out thermal and zero-point expansion."]}, "run_times": {"this_property": ["HSE06 single point with band energies (42 atoms, 24 k-points, bands at 5 k-points): 31 s on 32 vCPUs (Intel Xeon).", "r²SCAN+rVV10 single point with independent-particle optics (42 atoms, 48 k-points, 202 bands, k·p interpolation between the k-points): 34 s on 16 vCPUs (AMD EPYC).", "r²SCAN+rVV10 single point with independent-particle optics (42 atoms, 48 k-points, 1 k-point for the optics, 60 empty bands): 22 s on 16 vCPUs (AMD EPYC).", "Together these used 31 vCPU-minutes."]}}